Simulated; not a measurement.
{"formula": "Mn2Hg5", "space_group": "P4/mbm", "property": "altermagnetism and spin splitting", "method": {"name": "r²SCAN", "program": "dft", "known_error": "Its classing of a given order agreed with a second analysis for all 137 antiferromagnets in our tests, so it is as sure as the calculated order and structure."}, "notes": ["The values leave out spin–orbit coupling.", "The remaining notes are on the crystal's structure and ground state.", "r²SCAN can give a metal moments that are too large, or that the real one lacks, and can choose the wrong order."], "values": {"is_altermagnet": false, "largest_spin_moment_within_a_sphere_μB": 4.28, "best_other_order_less_best_altermagnet_meV_per_magnetic_atom": -36}, "measured": ["Measured: ordered moment 4.5 μB (tetragonal, for Mn, 4.2 K)."], "structure": {"cell": {"a": 9.846, "c": 3.024}, "sites": [["Mn", "4g", 0.1798, 0.6798, 0], ["Hg", "2c", 0, 0.5, 0.5], ["Hg", "8j", 0.0638, 0.2038, 0.5]], "relaxed_in": "r²SCAN", "starting_structure": "a measured one from the Crystallography Open Database"}, "ground_state": {"method": "r²SCAN", "program": "dft", "energy_above_hull_meV_per_atom": 26, "magnetic_order": "antiferromagnetic"}, "notes_on_the_results": {"notes": ["In the calculated order, spins are opposed in all of the Mn–Mn pairs at 3.02 Å. The real crystal's pattern can be another.", "It isn't an altermagnet, since a translation takes one spin's atoms to the other's, which makes the two spins' bands the same at every k-point. Of the orders that were searched, the best altermagnet lies 36 meV per Mn higher. That compares the best order of each sort on the structure and k-points of the search's rougher runs, and so leaves out what each gains by relaxing."]}}